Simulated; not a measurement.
{"formula": "Sr3Pd4Al2", "space_group": "C2/m", "property": "electric field gradients and quadrupole couplings", "method": {"name": "r²SCAN", "program": "our DFT code", "known_error": "In our tests on 74 crystals, 83 quadrupole couplings of various elements lay typically 10% from the measured ones, and within 25% four times in five, though small ones can be far off."}, "notes": ["The gradients are for atoms at rest. Vzz is the tensor's principal value of largest size. A coupling is the size of eQVzz/h, for the isotope's tabulated quadrupole moment Q (Stone, IAEA, INDC(NDS)-0833, 2021). A site's number counts its element's sites in the structure's order."], "caution": "Some of these results are doubtful; see the notes after them.", "structure": {"cell": {"a": 11.274, "b": 4.294, "c": 8.918, "beta": 100.87}, "sites": [["Sr", "2a", 0, 0, 0], ["Sr", "4i", 0.3797, 0, 0.6157], ["Pd", "4i", 0.0951, 0, 0.6461], ["Pd", "4i", 0.2701, 0, 0.9117], ["Al", "4i", 0.319, 0, 0.2076]], "relaxed_in": "r²SCAN", "starting_structure": "a calculated one from the Alexandria database"}, "values": {"sites": {"Sr1": {"Vzz_1e21_V_per_m2": -8.83, "asymmetry": 0.38, "isotope": "87Sr", "quadrupole_coupling_size_MHz": 65.1, "highest_NQR_line_MHz": 10.7}, "Sr2": {"Vzz_1e21_V_per_m2": -5.7, "asymmetry": 0.37, "isotope": "87Sr", "quadrupole_coupling_size_MHz": 42.1, "highest_NQR_line_MHz": 6.93}, "Pd1": {"Vzz_1e21_V_per_m2": -9.58, "asymmetry": 0.81, "isotope": "105Pd", "quadrupole_coupling_size_MHz": 153, "highest_NQR_line_MHz": 41.7}, "Pd2": {"Vzz_1e21_V_per_m2": 7.4, "asymmetry": 0.45, "isotope": "105Pd", "quadrupole_coupling_size_MHz": 118, "highest_NQR_line_MHz": 34.1}, "Al": {"Vzz_1e21_V_per_m2": 2.96, "asymmetry": 0.23, "Vzz_axis": "at 81° to its shortest bond (to Pd)", "isotope": "27Al", "quadrupole_coupling_size_MHz": 10.5, "highest_NQR_line_MHz": 3.12}}}, "ground_state": {"method": "r²SCAN", "program": "our DFT code", "energy_above_hull_meV_per_atom": 8, "magnetic_order": "none"}, "notes_on_the_results": {"notes": ["By Löwdin's projections, Al's p orbital along the axis of Vzz holds 0.72 electrons, and the two across it 0.76 each on average. These counts move charge from anions to cations, so they compare only between sites with like neighbours, and to about 0.03 electron. In our tests an imbalance of under 0.2 electron followed the gradient poorly.", "The gradient at Pd1 and Pd2 is what is left of large parts that cancel. In our repeats of gradients over 0.3 × 10²¹ V/m² that passed our other checks, our DFT code's and VASP's sizes differed by over a quarter at 3 of 36 sites of Pd and 12 of 55 of Pt.", "At Sr1, Sr2, Pd1 and Pd2, a coarser mesh of k-points may change the gradient by up to a quarter, or by 0.04 × 10²¹ V/m² where it is small.", "Where the asymmetry is near 1, Vzz's sign and axis say little."]}, "run_times": {"this_property": ["Our DFT code, r²SCAN single point with electric field gradients, 2 runs (9 atoms): 17 s (960 k-points) and 34 s (1,920 k-points) on 16 vCPUs (AMD EPYC).", "Our DFT code, r²SCAN single point (9 atoms, 480 k-points): 12 s on 16 vCPUs (AMD EPYC).", "Together these used 17 vCPU-minutes."]}}